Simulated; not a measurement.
{"what": "Modifying a surface, as before an etch: N replaced by 3 Cl, on bare HfN(100)", "coverage": "4 exchanges in the cell, which is 4.9 per nm², or 1/2 for each (1×1) cell of the unreconstructed face", "series": "The coverage changes, through 1, 2 and 4 in the cell.", "method": "Plane-wave PAW DFT in our DFT code, with a smooth cutoff centred on 570 eV, a shifted 4×4 mesh, a dipole correction, and Gaussian smearing of 0.2 eV, extrapolated to zero. Slabs and gases were relaxed in r²SCAN+rVV10. RPBE and rev-vdW-DF2 are single points on the r²SCAN+rVV10 structures and lattice, and of those only rev-vdW-DF2 has dispersion. The cell keeps the untreated lattice, so a modified layer can be strained. Energies have no zero-point, thermal or spin–orbit terms, and none is a barrier. Each slab's energy had a search for lower electronic states, spin-polarised ones included. Each gas is the lowest of a few shapes, in each functional's own lowest spin, which needn't be the measured ground state.", "starting_surface": "Hf₃₂N₃₂, over 81.5 Å². The slab was cut from the bulk crystal, with 4 atomic layers. The lowest 2 are held at the bulk's places.", "search": "Basin hopping with short anneals, on the learned potentials PET-MAD-XS and PET-MAD-S (1.6), which have no spin, tried 15,890 structures, with the added atoms on the surface, in its bonds and beneath it. From the lowest, 400 more were tried on another learned potential. In at least one round the lowest there didn't count, as part of its layer had come off or stood too high. The lowest structures on like materials and with other added elements were also tried here, first on a learned potential. The structure shown was missed by this coverage's own search, and made from the lowest on a material with other elements of the same groups. The surface's own atoms could move, but none was added or lost beyond the exchange, which fixes only the net composition. A structure didn't count if a molecule had come off, if two like added atoms had bonded, if one lay among the held atoms, or if it stood over 6 Å above the starting top. DFT calculated 21 of them and relaxed 9, with PET-MAD-S choosing the optimiser's steps. DFT ranked them without spin, apart from the few that had a search for lower states, and then tried 18 of the others again with spin. The lowest in this cell needn't be the real surface's form, nor one that it can reach.", "known_errors": "This surface's values haven't been checked against measurements. On elemental metals, r²SCAN+rVV10 overbound 14 measured adatoms by a mean 12% of their bonds (0.41 eV), and RPBE erred by 5%. Against nine measured enthalpies of reactions among main-group gases, the bare electronic energies were off by a mean 2% (0.16 eV) in r²SCAN+rVV10, 8% in RPBE, 5% in rev-vdW-DF2 and 2% in HSE06. Against four of tungsten's fluorides, which also lack spin–orbit coupling, r²SCAN+rVV10 overbound by a mean 7% (0.9 eV). Removal energies haven't been checked against measurements, and aren't etch rates. They can jump by several eV between coverages, with how well the hole heals. Of about 1,600 whose remaining atoms another calculation also reached, a fifth were over 10% lower with the rest in its lowest known form. RPBE's removal energies can be far below the others'. In one test each on Si, TiN and HfO₂, relaxing the slabs in RPBE at its own volume raised them by 1, 5 and 19% (up to 0.65 eV), which closed under a fifth of that difference. A second search, twice as hard and from another seed, ended over 0.05 eV a cell above or below the first in 3 of 78 plain overlayers, and in 33 of 76 rebuilt layers. Those 33 differed by a median 3% of the mean reaction energy (0.04 eV), and four by over 10%. On the same structures and one k-point, VASP differed from our DFT code by a mean 0.7% in both 173 reaction energies (0.01 eV) and 100 removal energies (0.03 eV). Lower structures can still have been missed. A rebuilt layer's shift of levels depends on the structure that its search ended in, which all the methods share. In 76 such layers a second search moved it by a mean 22% (0.24 eV) in r²SCAN+rVV10, and by up to 2 eV, with a change of sign. It moved 78 plain overlayers' shifts by a mean 4%, and seven of those by 0.05 to 0.5 eV.", "lowest_structure_in_r²SCAN+rVV10": "Back bonds broken in the cell, besides those of the atoms that were exchanged: 2. Added atoms that lie beneath a neighbour: 0. Atoms other than H, N, O, S and halogens that lie over 1.2 Å from the starting places that they best match: 2 Hf (up to 3.2 Å; 2 lifted by over 1.5 Å, and at most 2.4).", "reaction_energies_eV (negative is downhill)": [{"reaction": "N(surface) + 3 HCl(g) → 3 Cl(surface) + NH₃(g)", "mean_from_the_starting_surface": {"r²SCAN+rVV10": -3.25, "RPBE": -1.64, "rev-vdW-DF2": -2.79}, "methods_on_its_sign": "they agree", "mean_from_2_to_4_in_the_cell": {"r²SCAN+rVV10": -1.58, "RPBE": 0.16, "rev-vdW-DF2": -1.41}}, {"reaction": "N(surface) + 3/2 Cl₂(g) → 3 Cl(surface) + 1/2 N₂(g)", "mean_from_the_starting_surface": {"r²SCAN+rVV10": -5.14, "RPBE": -3.55, "rev-vdW-DF2": -4.53}, "methods_on_its_sign": "they agree"}], "taking_off_an_atom": {"about": "The energy to take one atom of the surface into the gas, alone or with ligands from within 5 Å. PET-MAD-S ranked up to 12 unlike atoms that have enough within that reach, mostly with only their own and the nearest others, and DFT relaxed what the easiest of those left behind. That had no further search, so each value is an upper bound on its reaction's energy in this cell. A lone atom was taken from a modified site. Bonds and moves are net changes, since a like atom can drop into the hole. Only these products were tried.", "from_this_surface": [{"leaves_as": "HfCl(g)", "its_unpaired_electrons_in_r²SCAN+rVV10": 1, "energy_eV": {"r²SCAN+rVV10": 6.08, "RPBE": 3.95, "rev-vdW-DF2": 5.89}, "methods_on_the_sign": "they agree", "bonds_cut": {"Hf–N": 1, "Hf–Cl": 3}, "net_bonds_gained_by_the_rest": {"Hf–Cl": 2, "Hf–N": -2}, "its_ligands": "It had 1 of its 1 ligand already.", "atoms_tried": 3, "largest_move_of_the_rest_Å": 0.91, "doubts": ["Some of these results are doubtful; see the notes after them."], "notes_on_the_results": {"doubts": ["It's magnetic in r²SCAN+rVV10 (1.0 μB over all atoms) but hardly or not at all in RPBE, so that may be r²SCAN's known excess of magnetism."]}}, {"leaves_as": "HfCl₄(g)", "its_unpaired_electrons_in_r²SCAN+rVV10": 0, "energy_eV": {"r²SCAN+rVV10": 2.35, "RPBE": -0.73, "rev-vdW-DF2": 1.94}, "methods_on_the_sign": "they disagree, though the two with dispersion agree", "bonds_cut": {"Hf–N": 1, "Hf–Cl": 3}, "its_ligands": "It had 4 of its 4 ligands already.", "atoms_tried": 3, "largest_move_of_the_rest_Å": 0.29, "with_the_rest_in_its_lowest_known_form": {"about": "Another calculation reached a lower structure of the remaining atoms, by taking HfCl₄ off the surface with N replaced by 3 Cl (4 in the cell), in another structure of that surface. Getting there from this one may take several hops, which weren't calculated.", "energy_eV": {"r²SCAN+rVV10": 1.26, "RPBE": -2.37, "rev-vdW-DF2": 0.99}, "doubts": ["Some of these results are doubtful; see the notes after them."], "notes_on_the_results": {"doubts": ["It's magnetic in r²SCAN+rVV10 (0.8 μB over all atoms) but hardly or not at all in RPBE, so that may be r²SCAN's known excess of magnetism."]}}}], "from_the_starting_surface": [{"leaves_as": "Hf(g)", "its_unpaired_electrons_in_r²SCAN+rVV10": 2, "energy_eV": {"r²SCAN+rVV10": 8.68, "RPBE": 7.59, "rev-vdW-DF2": 8.72}, "methods_on_the_sign": "they agree", "bonds_cut": {"Hf–N": 5}, "atoms_tried": 1, "largest_move_of_the_rest_Å": 0.16}]}, "the_modified_layer": {"about": "All in r²SCAN+rVV10, as means over each group. For the surface's own atoms, two numbers are the values before and after the modification. Bonds are judged by distance. A back bond joins two of the starting surface's atoms, other than H and terminal groups, and counts as broken once it's 25% longer or another atom has gone into it. ICOHP (more negative for a stronger covalent bond, and not a bond energy) and the bond order ICOBI come from our DFT code's own, still provisional projection, and compare only between bonds of the same elements. Bader's charges are left out where their basins are in doubt. Löwdin's depend on the projection, and show only trends.", "added_atoms": [{"atoms": "6 Cl, bonded to 2 Hf", "height_over_those_Å": 1.46, "Bader_charge_e": -0.66, "Löwdin_charge_e": -0.18, "Cl–Hf": {"length_Å": 2.505, "range_Å": [2.42, 2.61], "ICOHP_eV": -3.77, "ICOBI": 0.55}}, {"atoms": "2 Cl, bonded to 4 Hf", "height_over_those_Å": 0.85, "Bader_charge_e": -0.81, "Löwdin_charge_e": 0.02, "Cl–Hf": {"length_Å": 2.552, "range_Å": [2.49, 2.64], "ICOHP_eV": -2.91, "ICOBI": 0.34}}, {"atoms": "2 Cl, bonded to 3 Hf", "height_over_those_Å": 1.05, "Bader_charge_e": -0.76, "Löwdin_charge_e": -0.14, "Cl–Hf": {"length_Å": 2.534, "range_Å": [2.49, 2.63], "ICOHP_eV": -3.24, "ICOBI": 0.36}}, {"atoms": "2 Cl, bonded to 1 Hf", "height_over_those_Å": 1.23, "Bader_charge_e": -0.64, "Löwdin_charge_e": -0.31, "Cl–Hf": {"length_Å": 2.351, "ICOHP_eV": -5.76, "ICOBI": 0.95}}], "lowest_and_highest_added_atom_over_the_starting_top_Å": [0.22, 3.42], "mean_distance_to_the_nearest_like_added_atom_Å": {"Cl": 3.09}, "the_surface's_atoms": [{"atoms": "4 Hf, bonded to 1 Cl of the added atoms", "rise_Å": -0.08, "Bader_charge_e": [1.95, 2.03], "change_of_Löwdin_charge_e": 0.04, "back_bonds_an_atom": {"before": 6.0, "kept": 5.0, "lost_in_the_exchange": 1.0}, "kept_back_bonds": {"to": "N", "length_Å": [2.257, 2.241], "ICOHP_eV": [-3.52, -3.85], "ICOBI": [0.434, 0.508]}}, {"atoms": "2 Hf, bonded to 2 Cl of the added atoms", "rise_Å": 0.12, "Bader_charge_e": [2.04, 1.8], "change_of_Löwdin_charge_e": -0.26, "back_bonds_an_atom": {"before": 5.0, "kept": 4.0, "lost_in_the_exchange": 1.0}, "kept_back_bonds": {"to": "N", "length_Å": [2.233, 2.263], "ICOHP_eV": [-4.1, -3.38], "ICOBI": [0.59, 0.445]}}, {"atoms": "4 Hf, bonded to 3 Cl of the added atoms", "rise_Å": 0.12, "Bader_charge_e": [2.04, 1.92], "change_of_Löwdin_charge_e": -0.29, "back_bonds_an_atom": {"before": 5.0, "kept": 3.0, "lost_in_the_exchange": 2.0}, "kept_back_bonds": {"to": "N", "length_Å": [2.222, 2.139], "ICOHP_eV": [-4.14, -4.75], "ICOBI": [0.6, 0.636]}}, {"atoms": "2 lifted Hf, bonded to 4 Cl of the added atoms", "rise_Å": 2.35, "Bader_charge_e": [2.04, 2.19], "change_of_Löwdin_charge_e": 0.02, "back_bonds_an_atom": {"before": 5.0, "kept": 1.0, "broken": 1.0, "lost_in_the_exchange": 3.0}, "kept_back_bonds": {"to": "N", "length_Å": [2.263, 2.133], "ICOHP_eV": [-3.99, -4.64], "ICOBI": [0.564, 0.699]}}], "broken_back_bonds_in_the_cell": 2}, "levels_eV": {"work_function_before_and_after": {"r²SCAN+rVV10": [2.45, 4.48], "RPBE": [2.22, 4.34], "rev-vdW-DF2": [2.84, 4.67]}, "its_change": {"r²SCAN+rVV10": 2.03, "RPBE": 2.12, "rev-vdW-DF2": 1.84}}, "other_structures": {"others_that_r²SCAN+rVV10_relaxed_to_within_0.01_to_0.2_eV_a_cell": 6, "some_with_other_sites_or_bonds (which needn't be the next lowest)": [{"r²SCAN+rVV10_energy_above_this_one_eV_a_cell": 0.03, "added_atoms": "4 Cl bonded to 2 Hf; 2 Cl bonded to 1 Hf; 2 Cl bonded to 2 Hf, with at least one of those over 0.6 Å above it; 2 Cl bonded to 3 Hf; 1 Cl bonded to 3 Hf, with at least one of those over 0.6 Å above it; 1 Cl bonded to 4 Hf. Broken bonds of the surface's own: 3."}, {"r²SCAN+rVV10_energy_above_this_one_eV_a_cell": 0.07, "added_atoms": "4 Cl bonded to 1 Hf; 3 Cl bonded to 2 Hf; 3 Cl bonded to 2 Hf, with at least one of those over 0.6 Å above it; 2 Cl bonded to 3 Hf. Broken bonds of the surface's own: 3."}]}, "structure": {"about": "Relaxed in r²SCAN+rVV10, in Cartesian Å, and without its 32 deepest atoms.", "cell": [[9.03, 0.0, 0.0], [0.0, 9.03, 0.0], [0.0, 0.0, 26.0]], "added": ["Cl 8.92 4.51 12.26", "Cl 0.11 0.00 12.26", "Cl 4.51 9.03 11.42", "Cl 4.52 4.52 11.42", "Cl 2.28 6.64 11.36", "Cl 6.75 6.91 11.36", "Cl 2.28 2.39 11.36", "Cl 6.75 2.12 11.36", "Cl 0.00 6.77 9.07", "Cl 0.00 2.26 9.07", "Cl 7.07 0.00 9.06", "Cl 1.96 4.51 9.06"], "others": ["Hf 6.92 4.51 11.04", "Hf 2.11 0.00 11.04", "N 6.80 4.51 8.91", "N 2.23 0.00 8.91", "Hf 4.53 4.51 8.81", "Hf 4.50 0.00 8.81", "Hf 2.47 2.09 8.81", "Hf 2.47 6.94 8.81", "Hf 6.56 6.61 8.81", "Hf 6.56 2.42 8.81", "N 4.51 2.26 8.78", "N 4.51 6.77 8.78", "Hf 6.80 4.51 6.69", "Hf 2.23 0.00 6.68", "N 2.25 6.77 6.57", "N 2.25 2.26 6.57", "N 6.78 6.77 6.57", "N 6.78 2.26 6.57", "N 4.49 4.51 6.54", "N 4.54 0.00 6.54", "Hf 4.51 6.77 6.50", "Hf 4.51 2.26 6.50", "N 9.02 4.51 6.49", "N 0.01 0.00 6.49", "Hf 0.00 6.77 6.45", "Hf 0.00 2.26 6.45", "Hf 6.83 0.00 6.43", "Hf 2.20 4.51 6.43"]}, "run_times": ["r²SCAN+rVV10 relaxation of the starting surface in our DFT code, with other functionals' single points (64 atoms): 7,246 s on 16 vCPUs (Intel Xeon).", "r²SCAN+rVV10 relaxations of a gas in our DFT code, with other functionals' single points, 7 runs (1 to 5 atoms): 56 to 4,116 s each on 8 vCPUs (AMD EPYC, AMD EPYC 9755, Intel Xeon).", "relaxations with the treatment undone, on the learned potential PET-MAD-S (1.6): 69 s on 32 vCPUs (AMD EPYC 9755).", "r²SCAN+rVV10 relaxations of the surfaces that products leave behind, in our DFT code, with other functionals' single points, 3 runs (63 to 70 atoms): 1,274 to 6,211 s each on 32 vCPUs (AMD EPYC, AMD EPYC 9755).", "basin hopping on the learned potentials PET-MAD-XS and PET-MAD-S (1.6), 2 runs (72 atoms): 1,394 to 1,866 s each on 16 vCPUs (AMD EPYC, Intel Xeon).", "random changes to structures, with no calculation, 2 runs: 7 s each on 4 vCPUs (Intel Xeon).", "relaxations with a learned potential, and not DFT, 3 runs (72 atoms): 2 to 9 s each on one shared H100.", "r²SCAN+rVV10 relaxations of a coverage's candidates in our DFT code, with other functionals' single points, 3 runs (72 atoms): 2,070 to 12,921 s each on 32 vCPUs (AMD EPYC, AMD EPYC 9755)."]}